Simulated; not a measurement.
{"formula": "Cu2HfTe2Se", "space_group": "C2/m", "property": "relaxed structure and formation energy", "method": {"name": "r²SCAN", "program": "dft", "known_error": "On compounds other than oxides and halides in our tests, it missed measured formation enthalpies by 0.06 eV per atom and volumes by 1.6% on average. Its competing phases and elements may have used any of our builds. Put on one zero, their energies agreed within 0.13 meV per atom in nine of ten, but about one magnetic run in fifty ended in another state."}, "notes": ["A learned potential took the relaxation's first steps, and DFT finished it. No distortion of lower symmetry was looked for, except any that an order of spins or orbitals brings, so the crystal may be unstable against one.", "The values with spin–orbit coupling rest on a further run, with no atom moved. All the others leave it out.", "The hull is built from a list of measured and predicted phases of these elements, in the same method. Most of those were relaxed by a learned potential and then loosely by DFT, which in a few left the potential's cell as it was.", "In our tests the cohesive energies of 22 transition metals missed by 0.4 eV per atom on average, and a compound carries its elements' errors in proportion.", "A label such as Cu1 counts that element's sites, in the structure's order.", "Our list of phases has no other structure of this formula, so none was compared.", "Its two gaps alone don't show whether spin–orbit coupling has inverted the bands.", "r²SCAN puts Cu's and Ag's filled d levels too high, so such a compound's gap is typically 0.6 to 1.1 eV too narrow, and can close."], "caution": "Some of these results are doubtful; see the notes after them.", "values": {"formation_energy_eV_per_atom": -0.653, "energy_above_hull_meV_per_atom": 32, "cohesive_energy_eV_per_atom": 4.19, "band_gap_eV": 0.13, "gap_is_direct": false, "least_direct_gap_eV": 0.43, "density_g_per_cm3": 7.31, "volume_Å3_per_atom": 24.23, "magnetic_order": "none", "formation_energy_with_spin_orbit_eV_per_atom": -0.647, "band_gap_with_spin_orbit_eV": 0.06, "least_direct_gap_with_spin_orbit_eV": 0.37, "dimensions_of_bonding": 3, "is_polar": false, "nearest_neighbours_Å": {"Cu–Se": 2.45, "Hf–Se": 2.52, "Cu–Te": 2.58}, "neighbours": {"Cu1": "2 Se at 2.47 Å, 2 Te at 2.61 and 2.66 Å, 1 Cu at 2.64 Å and 2 Hf at 2.97 Å [CuSe₂Te₂ tetrahedron, angles 99 to 120°]", "Cu2": "1 Se at 2.45 Å, 3 Te (1 at 2.58 and 2 at 2.69 Å), 2 Cu at 2.61 Å and 1 Hf at 2.84 Å [CuSeTe₃ tetrahedron, angles 97 to 121°]", "Hf": "1 Se at 2.52 Å, 3 Cu (1 at 2.84 and 2 at 2.97 Å) and 5 Te (2 at 2.84, 2 at 3.04 and 1 at 3.11 Å) [HfSeTe₅ octahedron, angles 74 to 105°]", "Te1": "2 Cu at 2.61 and 2.66 Å and 2 Hf at 2.84 Å", "Te2": "3 Cu (1 at 2.58 and 2 at 2.69 Å) and 3 Hf (2 at 3.04 and 1 at 3.11 Å)", "Se": "3 Cu (1 at 2.45 and 2 at 2.47 Å) and 1 Hf at 2.52 Å"}, "lowest_mixture_of_other_formulas": [{"formula": "Cu2HfTe3", "space_group": "C2/m", "share_of_atoms": 0.5, "formation_energy_eV_per_atom": -0.557, "structure_is_from": "the Materials Project"}, {"formula": "HfSe2", "space_group": "P-3m1", "share_of_atoms": 0.25, "formation_energy_eV_per_atom": -1.554, "structure_is_from": "the Materials Project"}, {"formula": "Cu7Te4", "space_group": "P-3m1", "share_of_atoms": 0.229, "formation_energy_eV_per_atom": -0.081, "structure_is_from": "OQMD"}, {"formula": "Cu", "share_of_atoms": 0.021}], "energy_above_that_mixture_meV_per_atom": 32}, "structure": {"cell": {"a": 20.429, "b": 4.021, "c": 7.226, "beta": 101.54}, "sites": [["Cu", "4i", 0.0511, 0, 0.1441], ["Cu", "4i", 0.2857, 0, 0.5787], ["Hf", "4i", 0.3557, 0, 0.9602], ["Te", "4i", 0.0741, 0, 0.8012], ["Te", "4i", 0.25, 0, 0.2158], ["Se", "4i", 0.4075, 0, 0.6716]], "relaxed_in": "r²SCAN", "before_relaxation": {"source": "a calculated one from the Open Quantum Materials Database", "space_group": "C2/m", "cell": {"a": 20.295, "b": 4.018, "c": 7.238, "beta": 99.5}, "sites": [["Cu", "4i", 0.05, 0, 0.1513], ["Cu", "4i", 0.2884, 0, 0.5727], ["Hf", "4i", 0.3555, 0, 0.95], ["Te", "4i", 0.078, 0, 0.8089], ["Te", "4i", 0.2495, 0, 0.2137], ["Se", "4i", 0.4112, 0, 0.6607]]}}, "notes_on_the_results": {"notes": ["With a gap as narrow as this crystal's, r²SCAN can put the wrong valley lowest, as it does in Ge.", "Through its 2 Te and 2 Se, Cu1 shares edges with 1 Cu and 2 Hf, and corners with 4 Cu (Cu–Se–Cu 109 to 112°) and 2 Hf. Through its 3 Te and 1 Se, Cu2 shares a face with 1 Hf, edges with 2 Cu, and corners with 4 Cu (Cu–Te/Se–Cu 97 to 112°) and 7 Hf. Through its 5 Te and 1 Se, Hf shares a face with 1 Cu, edges with 2 Cu and 4 Hf, and corners with 9 Cu.", "The formation energy is relative to fcc Cu, hcp Hf, trigonal Te and trigonal Se.", "No moments survive from a start with parallel spins.", "The band gap is indirect, from Γ to the zone-boundary point k = (0, 0, 0.5). The least direct gap lies at a point near k = (0.49, 0, 0.03). Here k is in the reciprocal axes of the conventional cell."]}, "run_times": {"relaxation_and_ground_state": ["The learned potential PET-MAD, first guess at the structure, which DFT may not use (12 atoms): 15 s on 4 vCPUs (AMD EPYC).", "r²SCAN single point, 6 runs (12 atoms): from 10 s (48 k-points, light settings) to 29 s (135 k-points) on 4 vCPUs (AMD EPYC), summing to 2.1 min.", "r²SCAN relaxation (12 atoms, 64 k-points, 7 steps): 14 s on 16 vCPUs (AMD EPYC).", "r²SCAN single point with band energies, 3 runs (12 atoms, 100 k-points): from 7 s (bands at 39 k-points) to 19 s (bands at 138 k-points) on 16 vCPUs (AMD EPYC), summing to 36 s.", "r²SCAN+SOC single point with band energies, 2 runs (12 atoms, 48 k-points): 17 s (bands at 13 k-points) and 26 s (with a search for the band edges over many further k-points) on 16 vCPUs (AMD EPYC).", "Together these used 34 vCPU-minutes."]}}